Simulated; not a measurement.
{"formula": "LuAgSn", "space_group": "P6_3mc", "property": "electric field gradients and quadrupole couplings", "method": {"name": "r²SCAN", "program": "dft", "known_error": "In our tests on 74 crystals, 83 quadrupole couplings of various elements lay typically 10% from the measured ones, and within 25% four times in five, though small ones can be far off."}, "notes": ["The gradients are for atoms at rest. Vzz is the tensor's principal value of largest size. A coupling is the size of eQVzz/h, for the isotope's tabulated quadrupole moment Q (Stone, IAEA, INDC(NDS)-0833, 2021).", "Spin–orbit coupling is left out, which can move the gradients at and beside Lu and Sn. In our tests it moved some heavy elements' by next to nothing, and Bi's in Bi₂Se₃ by over half."], "caution": "Some of these results are doubtful; see the notes after them.", "structure": {"cell": {"a": 4.654, "c": 7.287}, "sites": [["Lu", "2a", 0, 0, 0], ["Ag", "2b", "1/3", "2/3", 0.178], ["Sn", "2b", "1/3", "2/3", 0.7788]], "relaxed_in": "r²SCAN", "starting_structure": "a calculated one from the Materials Project"}, "values": {"sites": {"Lu": {"Vzz_1e21_V_per_m2": -4.03, "asymmetry": 0.0, "Vzz_axis": "along c", "isotope": "175Lu", "quadrupole_coupling_size_MHz": 340, "highest_NQR_line_MHz": 72.8}, "Ag": {"Vzz_1e21_V_per_m2": 0.58, "asymmetry": 0.0}, "Sn": {"Vzz_1e21_V_per_m2": 5.15, "asymmetry": 0.0}}}, "ground_state": {"method": "r²SCAN", "program": "dft", "energy_above_hull_meV_per_atom": 0, "magnetic_order": "none"}, "notes_on_the_results": {"notes": ["At Ag and Sn, a coarser mesh of k-points may change the gradient by up to a quarter, or by 0.04 × 10²¹ V/m² where it is small."]}, "run_times": {"this_property": ["r²SCAN single point with electric field gradients, 2 runs (6 atoms): 31 s (1,764 k-points) and 52 s (3,300 k-points) on 4 vCPUs (AMD EPYC)."]}}